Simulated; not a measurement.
{"formula": "Y5Sb4", "space_group": "P6_3/mcm", "property": "Bader charges", "method": {"name": "r²SCAN+rVV10, with Bader's analysis of the density", "program": "our DFT code", "known_error": "In our tests on over 100 crystals, our DFT code's and VASP's mean charges of an element differed by 0.01 e in the median, and by about 0.3 e at most, in perchlorates, where our DFT code's match a calculation with all the electrons."}, "notes": ["Sites are numbered by element in the order of the structure's list, and are given only where an element's atoms differ by 0.05 e or more.", "A Bader charge is not an oxidation state: in a salt it's usually smaller, and in an alloy it also counts how the atoms share the space.", "Our own script averages the atoms' charges, and gives any maximum of the density on a bond between two like atoms of a non-metal or metalloid to those atoms.", "Electrons between the atoms, as in an electride, count as an atom's unless the density has a maximum there.", "The values leave out spin–orbit coupling."], "caution": "The crystal's structure or ground state is in some doubt; see the notes after the results.", "structure": {"cell": {"a": 9.275, "c": 6.46}, "sites": [["Y", "4d", "1/3", "2/3", 0], ["Y", "6g", 0.2724, 0, 0.25], ["Sb", "2b", 0, 0, 0], ["Sb", "6g", 0.609, 0, 0.25]], "relaxed_in": "r²SCAN+rVV10", "starting_structure": "a calculated one from the Alexandria database"}, "values": {"mean_charges_e": {"Y": 1.44, "Sb": -1.8}, "charges_of_unlike_sites_e": {"Y1": 1.25, "Y2": 1.56, "Sb1": -1.39, "Sb2": -1.93}, "mean_basin_volumes_Å3": {"Y": 17.9, "Sb": 37.7}}, "ground_state": {"method": "r²SCAN+rVV10", "program": "our DFT code", "energy_above_hull_meV_per_atom": 117, "magnetic_order": "ferromagnetic", "kind_of_order_is_decided_in_this_method": false}, "notes_on_the_results": {"notes": ["The remaining notes are on the crystal's structure and ground state.", "The magnetic order is undecided, since the lowest states are too close to rank with confidence. DFT often gives a metal weak moments that the real one lacks, so this one's may not be real."]}, "run_times": {"this_property": ["Our DFT code, r²SCAN+rVV10 single point with Bader charges (18 atoms, 288 k-points, spin-polarised): 2.7 min on 16 vCPUs (Intel Xeon)."]}}